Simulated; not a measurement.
{"property": "capture of carriers at a defect's level", "host": "silicon", "formula": "Si", "space_group": "Fd-3m", "defect": "Mn on a site of Si", "symbol": "Mn_Si", "level": "(-1/-2)", "series": ["Capture at the levels of Mn_Si in silicon", "Capture at the (-1/-2) level of Mn_Si in silicon, alone and with a neighbouring defect", "Capture at the (-1/-2) level of defects on a site of Si in silicon", "Capture at the (-1/-2) level of Mn on a group-IV site, in several hosts"], "method": "Every value is calculated by DFT, and not measured, in our plane-wave PAW DFT code. Each is under its method's name: the screened hybrid HSE06; DD-r²SCAN, which is r²SCAN with a share of 1/ε∞ = 0.089 of unscreened exact exchange; the middle-range hybrid HISS; or plain r²SCAN, whose gap is too narrow. The cell has 216 sites, on r²SCAN's lattice, with a shifted 2×2×2 k-mesh and smooth cutoffs centred on 360 eV (HSE06 and HISS) and 480 eV (DD-r²SCAN and r²SCAN). Each charge's start came from a search of many sites, shapes and spins in r²SCAN and HSE06. HSE06 relaxed those starts. To find two states that a downhill path joins, one charge's structure is then given the other charge and relaxed. Each method relaxed both states at those spins, and followed each along the line through the minima, with closed shells kept unpolarised. Lower electronic states were searched for at both minima's structures, and not at the other points. The points take a looser SCF tolerance than the default, which moved a test's energy by under 0.2 meV. Where the carrier leaves its orbital on the defect, the difference of the two curves is extended as a straight line. Levels have Kumagai and Oba's correction (Phys. Rev. B 89, 195205), and count from that method's own band edges. Cross-sections follow Alkauskas, Yan and Van de Walle (Phys. Rev. B 90, 075202), on each method's anharmonic curves. All take HSE06's electron–phonon coupling with the bands within 26 meV of the edge, uncorrected for the cell's charge, and a point charge's Sommerfeld factor at HSE06's harmonic mean mass. That analysis is by our own code. There is no spin–orbit coupling, dispersion term, vibrational entropy or narrowing of the gap by vibrations.", "lab_check": {"result": "This kind missed most of the marks that were set before it was compared with measurements. Only its levels passed. The figures are HSE06's, mostly for Si, Ge and GaN, and no gate oxide or silicon nitride was checked.", "levels": "Passed in HSE06 and DD-r²SCAN, and missed in the other two. 55 of 57 were found, and missed by 0.13 eV on average (10% of the gap), and by up to 0.67. DD-r²SCAN's missed by 0.13, HISS's by 0.18 and r²SCAN's by 0.28. Differences within a host missed by 0.14 eV, which is 90% of their mean size, though those over 0.2 eV had the right sign in 93% of pairs. The only three in oxides (Ga₂O₃ and ZnO) were all about 0.4 eV too shallow (34 to 71% of their depth). HSE06's gaps of GaN and AlN are 8% too narrow, and the other hybrids' 5 to 16% too wide. Oxides' gaps may be further off.", "relaxation_energies": "Missed. 20 were too large by 0.17 eV on average (53% of the measured mean), as an offset and not a factor, and the other hybrids' were larger still. In GaN about 0.07 eV of that comes from how the measured ones are defined. Changes within a host were good to 28%, and those over 0.1 eV had the right sign in 96% of pairs. Ten phonon energies were 37% too low, largely as they leave out the ions beyond the cell.", "light": "Missed. All 16 energies were too low, by 0.45 eV on average (17%; DD-r²SCAN's missed by 12% and HISS's by 11%) and by up to 1.3 in ZnO, though changes over 0.2 eV within a host all had the right sign. Ten widths in GaN were within 11% on average, but their order was unreliable.", "cross_sections": "Missed badly. 30 of 44 got a value. The 16 that release under three times their relaxation energy were off by a median factor of 10, and by up to 10⁵. The other 14 were off by a median factor of about 6,000, and by up to 10¹⁰ or more, nearly all too low, as were all 7 at attractive centres.", "barriers": "Missed. The cross-sections' own had a value for only 11, which missed by 0.02 eV on average, or as much as their size. Of the 16 classical barriers on the curves, 8 were under 0.1 eV, and the rest were 0.12 to 2.3 eV. So a high barrier or a small cross-section here doesn't show that the real capture is slow."}, "known_error": "A random sample, of 69 levels of 25 defects, was repeated in HSE06 in a cell about twice as large, at one k-point. In gaps over 2 eV the levels moved by 0.3% of the gap on average, the relaxation energies by 1.5% of their mean and the barriers by 5% of theirs. In narrower gaps those were 1.3%, 7% and 27%, the last mostly in a few cases. Cross-sections typically moved under twofold, but at worst by over 10⁵ (in Ge). By the later, fuller set of those repeats, about one in nine distances between the minima, and one in seven Huang–Rhys factors, moved by 10% or more. Searching 26 crossings in all coordinates changed their barriers by about 20% of their mean, and lowered 5 by over 0.1 eV. In a small cell, VASP's HSE06 repeated 172 sums of the two relaxation energies to 0.3% of their mean in the wider gaps, and to 0.5% in the narrower. In one more it ended in another electronic state, and was 55% higher. A barrier that rests on an extended curve is rough. Searching 47 defects again, with three times the random moves, found a state that was over 0.1 eV lower at 5 of their 154 stable charges (3%), all in oxides.", "definitions": "Q is the mass-weighted distance along the straight line from the higher charge's minimum (x = 0) to the lower's (x = 1). A charge's relaxation energy is its energy at the other's structure above its own minimum. Its phonon energy is from the cell's curvature along Q about that minimum, and its Huang–Rhys factor counts the phonons in its relaxation. A barrier on the curves is the least classical energy at which the two states meet, with the carrier at its band's edge. Tunnelling or a crossing off the line can make a real activation energy far lower, and a repulsive centre's field adds to it. Marcus's is (released − λ)²/4λ, for the mean relaxation energy λ, where the two are within twofold. A capture is inverted if it releases more than the final charge's relaxation energy. Light's energies are vertical ones, between the level and that band's edge. They're given where they lie in the gap and both charges keep the carrier on the defect, and don't show that it glows. A width is at half height, for a Gaussian. It takes one vibration along the line for all those in the cell, and so is narrower than they would give wherever soft and stiff ones both take part. A cross-section is for direct capture by many phonons alone, into one final structure, and is the coefficient over √(3kT/m), with the density-of-states mass. It leaves out capture through excited or hydrogen-like states, other vibrations, Auger capture and light, so a real one can be far larger. The carrier is taken to be in its band, though many oxides trap holes by themselves. A host's atom between the sites, with an empty site beside it, has sometimes just swung aside by about 1 Å, with its bonds whole. A small v is a vacancy.", "notes_with_values_in_HSE06_unless_they_name_another_method": ["Some of these results are doubtful; see the notes after them."], "band_gap_eV": {"HSE06": 1.14, "DD-r²SCAN": 1.15, "HISS": 1.42, "r²SCAN": 0.77}, "level_above_valence_band_eV": {"HSE06": 0.99, "DD-r²SCAN": 1.03, "HISS": 1.15, "r²SCAN": 0.9}, "distance_between_the_minima_u½Å": {"HSE06": 1.52, "DD-r²SCAN": 1.49, "HISS": 1.32, "r²SCAN": 1.45}, "longest_move_of_an_atom_Å": {"HSE06": 0.09, "DD-r²SCAN": 0.08, "HISS": 0.07, "r²SCAN": 0.08}, "states": [{"charge": -1, "net_spin_μB": 4, "structure_in_HSE06": "One Mn lies on a 4-fold site of Si, with 4 Si at 2.44 Å.", "relaxation_energy_eV": {"HSE06": 0.1, "DD-r²SCAN": 0.1, "HISS": 0.11, "r²SCAN": 0.08}, "phonon_energy_meV": {"HSE06": 19, "DD-r²SCAN": 19, "HISS": 23, "r²SCAN": 19}, "Huang_Rhys_factor": {"HSE06": 5.2, "DD-r²SCAN": 5.1, "HISS": 5.0, "r²SCAN": 4.4}}, {"charge": -2, "net_spin_μB": 5, "structure_in_HSE06": "One Mn lies on a 4-fold site of Si, with 4 Si at 2.43 Å.", "relaxation_energy_eV": {"HSE06": 0.1, "DD-r²SCAN": 0.1, "HISS": 0.11, "r²SCAN": 0.09}, "phonon_energy_meV": {"HSE06": 19, "DD-r²SCAN": 19, "HISS": 24, "r²SCAN": 19}, "Huang_Rhys_factor": {"HSE06": 5.2, "DD-r²SCAN": 5.1, "HISS": 4.8, "r²SCAN": 4.7}}], "electron_capture": {"reaction": "Mn_Si(-1) + e⁻ → Mn_Si(-2)", "centre": "repulsive", "energy_released_eV": {"HSE06": 0.15, "DD-r²SCAN": 0.12, "HISS": 0.27, "r²SCAN": -0.13}, "barrier_rests_on_an_extended_curve_in": "r²SCAN", "barrier_on_the_curves_eV": {"HSE06": 0.01, "DD-r²SCAN": 0.0, "HISS": 0.06, "r²SCAN": 0.13}, "Marcus's_barrier_eV": {"HSE06": 0.01, "DD-r²SCAN": 0.0, "HISS": 0.06, "r²SCAN": 0.13}, "emitted_light_eV": {"HSE06": 0.05, "HISS": 0.16}, "its_width_at_0_K_eV": {"HISS": 0.12}, "absorbed_light_that_frees_the_carrier_eV": {"HSE06": 0.25, "DD-r²SCAN": 0.22, "HISS": 0.39}, "doubts_on_the_cross_section": "The coupling is that of one of several orbitals of nearly the same energy, so the carrier's own may differ.", "direct_multiphonon_cross_section_at_300_K_cm²": {"HSE06": 1.3e-17, "DD-r²SCAN": 1.2e-17, "HISS": 3.1e-18}, "its_range_among_the_hybrids_in_decades": 0.6, "in_HSE06": {"coupling_eV_per_u½Å": 0.0036, "coupling_taken_at": "Mn_Si(-2)", "Sommerfeld_factor_at_300_K": 0.034, "coefficient_at_300_K_cm³_per_s": 2.8e-10, "cross_section_cm²": {"150 K": 5.4e-18, "450 K": 1.8e-17}, "its_activation_energy_near_300_K_eV": 0.02}}, "hole_capture": {"reaction": "Mn_Si(-2) + h⁺ → Mn_Si(-1)", "centre": "attractive", "energy_released_eV": {"HSE06": 0.99, "DD-r²SCAN": 1.03, "HISS": 1.15, "r²SCAN": 0.9}, "barrier_rests_on_an_extended_curve_in": "HSE06, DD-r²SCAN, HISS and r²SCAN", "barrier_on_the_curves_eV": {"HSE06": 1.95, "DD-r²SCAN": 2.19, "HISS": "over 2.5", "r²SCAN": "over 2.5"}, "Marcus's_barrier_eV": {"HSE06": 1.97, "DD-r²SCAN": 2.21, "HISS": 2.34, "r²SCAN": 1.94}, "emitted_light_eV": {"HSE06": 0.89, "DD-r²SCAN": 0.93, "HISS": 1.03}, "its_width_at_0_K_eV": {"HSE06": 0.1, "DD-r²SCAN": 0.1, "HISS": 0.12}, "absorbed_light_that_frees_the_carrier_eV": {"HSE06": 1.09, "DD-r²SCAN": 1.13, "HISS": 1.26}, "doubts_on_the_cross_section": "In HSE06 the capture releases over three times its relaxation energy, where one vibration gives far too little, and other routes usually take over. An attractive centre often captures much faster through its hydrogen-like states.", "direct_multiphonon_cross_section_at_300_K_cm²": {"HSE06": "under 1e-24", "DD-r²SCAN": "under 1e-24", "HISS": "under 1e-24", "r²SCAN": "under 1e-24"}, "in_HSE06": {"coupling_eV_per_u½Å": 0.015, "coupling_taken_at": "Mn_Si(-1)", "Sommerfeld_factor_at_300_K": 14.0}}, "agreement_between_methods": {"the_level_lies": {"in the gap's upper half": "HSE06, DD-r²SCAN and HISS", "outside the gap": "r²SCAN"}, "the_lower_barrier_on_the_curves_is": {"the electron's": "HSE06, DD-r²SCAN, HISS and r²SCAN"}, "the_electron's_capture_is": {"inverted": "HSE06, DD-r²SCAN and HISS", "not inverted": "r²SCAN"}, "the_hole's_capture_is": {"inverted": "HSE06, DD-r²SCAN, HISS and r²SCAN"}, "range_of_λ_among_the_hybrids_as_percent_of_its_mean": 15}, "atoms_in_HSE06": {"orbital_that_takes_the_carrier": "By Löwdin's projections at x = 0.5 and one k-point, which can make like atoms differ, it has 17% on Si3 (mostly p), 12% on Si2 (mostly p), 12% on Si1 (mostly p), 11% on Mn1 (mostly d) and 8% on Si4 (mostly p), and 7% on the half of the atoms that is furthest from the defect.", "bonds_and_near_distances_that_change_most_Å_from_-1_to_-2": ["Si5–Si2 2.350 → 2.328", "Si6–Si1 2.350 → 2.328", "Si7–Si4 2.350 → 2.328", "Si8–Si4 2.350 → 2.328", "Si10–Si2 2.349 → 2.328", "Si9–Si3 2.349 → 2.328"], "columns": "atom | place at x = 0, in Å from the defect's middle | move to x = 1, in Å | moments at x = 0 and 1, in μB", "nearest_atoms": ["Mn1 | 0.00 0.00 0.00 | 0.00 0.00 0.00 | 4.09 4.33", "Si1 | 1.34 -1.44 -1.44 | 0.07 0.04 0.04 | -0.03 0.06", "Si2 | 1.34 1.44 1.44 | 0.07 -0.04 -0.04 | -0.03 0.06", "Si3 | -1.34 -1.44 1.44 | -0.07 0.04 -0.04 | -0.03 0.06", "Si4 | -1.34 1.44 -1.44 | -0.07 -0.04 0.04 | -0.03 0.06", "Si5 | 2.70 0.02 2.73 | 0.03 0.01 0.01 | 0.00 0.02", "Si6 | 2.70 -2.73 -0.02 | 0.03 -0.01 -0.01 | 0.00 0.02", "Si7 | -2.70 0.02 -2.73 | -0.03 0.01 -0.01 | 0.00 0.02", "Si8 | -2.70 2.73 -0.02 | -0.03 0.01 -0.01 | 0.00 0.02", "Si9 | -2.70 -2.73 0.02 | -0.03 -0.01 0.01 | 0.00 0.02", "Si10 | 2.70 2.73 0.02 | 0.03 0.01 0.01 | 0.00 0.02"]}, "curves_in_HSE06": {"columns": "x | Q in u½Å | the cell's energy in eV above its own minimum, of Mn_Si(-1) | of Mn_Si(-2). Brackets mark a point that the curve leaves out, as one charge's electrons are changing their state there or before it, and a dash one that wasn't obtained.", "points": ["-4.92 | -7.46 | 2.598 | –", "-3.63 | -5.49 | 1.402 | (2.037)", "-2.39 | -3.62 | 0.604 | 1.146", "-1.17 | -1.77 | 0.143 | 0.470", "0.00 | 0.00 | 0.000 | 0.100", "0.25 | 0.38 | 0.006 | 0.056", "0.50 | 0.76 | 0.025 | 0.025", "0.75 | 1.14 | 0.057 | 0.006", "1.00 | 1.52 | 0.101 | 0.000", "2.19 | 3.31 | (0.217) | 0.139", "3.46 | 5.25 | – | 0.598", "4.78 | 7.24 | – | 1.398", "6.16 | 9.34 | – | 2.598"]}, "host_crystal": {"primitive_cell_Å": ["0.0000 2.7221 -2.7221", "-2.7221 -2.7221 0.0000", "0.0000 2.7221 2.7221"], "supercell_matrix": [[-3, -6, -3], [-3, 0, 3], [-3, 0, -3]], "nearest_image_Å": 16.3, "means_over_directions_in_HSE06": {"optical_permittivity": 11.22, "static_permittivity": 11.2}, "masses_of_one_band_and_valley_in_HSE06": {"electron": {"density_of_states": 0.32, "harmonic_mean": 0.26}, "hole": {"density_of_states": 0.57, "harmonic_mean": 0.22}}}, "notes_on_the_results": {"notes_with_values_in_HSE06_unless_they_name_another_method": ["In r²SCAN the level lies outside the gap, so one of the two charges would give up its carrier to a band."]}, "run_times": ["HSE06 relaxation and search for lower electronic states in our DFT code, 3 runs (216 atoms): 68 to 88 s each on one H200.", "HSE06 in our DFT code: both charges' relaxations, the points of both curves, and the searches for lower electronic states (216 atoms): 528 s on one H200.", "HSE06 relaxation of the perfect supercell, and band edges in the primitive cell, in our DFT code (216 atoms): 15 s on one H200.", "HSE06 electron–phonon couplings with the band edges in our DFT code (216 atoms): 404 s on one H200.", "DD-r²SCAN in our DFT code: both charges' relaxations, the points of both curves, and the searches for lower electronic states (216 atoms): 851 s on one H200.", "DD-r²SCAN relaxation of the perfect supercell, and band edges in the primitive cell, in our DFT code (216 atoms): 21 s on one H100.", "HISS in our DFT code: both charges' relaxations, the points of both curves, and the searches for lower electronic states (216 atoms): 745 s on one H200.", "HISS relaxation of the perfect supercell, and band edges in the primitive cell, in our DFT code (216 atoms): 27 s on one H200.", "r²SCAN in our DFT code: both charges' relaxations, the points of both curves, and the searches for lower electronic states (216 atoms): 6,161 s on 32 vCPUs (Intel Xeon).", "r²SCAN relaxation of the perfect supercell, and band edges in the primitive cell, in our DFT code (216 atoms): 62 s on 32 vCPUs (AMD EPYC)."]}